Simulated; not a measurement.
{"formula": "NaBaPdF6", "space_group": "C2", "property": "electric field gradients and quadrupole couplings", "method": {"name": "r²SCAN", "program": "dft", "known_error": "In our tests on 74 crystals, none a known magnet or with a U, 83 quadrupole couplings lay typically 10% from the measured ones, but small ones can be far off, and in four salts with nearly degenerate d orbitals Fe's Mössbauer splittings were mostly 1.6 to 3 times too large."}, "notes": ["The gradients are for atoms at rest. Vzz is the tensor's principal value of largest size. A coupling is the size of eQVzz/h, for the isotope's tabulated quadrupole moment Q (Stone, IAEA, INDC(NDS)-0833, 2021). A site's number counts its element's sites in the structure's order.", "The gradients are those of the magnetic state, whose order, uneven filling of the orbitals or slight distortion can give a site a gradient or an asymmetry that the structure's symmetry forbids. Where it makes a site's atoms differ, the largest is given. An NQR line leaves out the hyperfine field of that order, which would split it.", "The remaining notes are on the crystal's structure and ground state.", "r²SCAN can choose the wrong magnetic order, or give one to a crystal that really has none."], "caution": "Some of these results are doubtful; see the notes after them.", "structure": {"cell": {"a": 5.781, "b": 9.477, "c": 5.571, "beta": 91.39}, "sites": [["Na", "2a", 0, 0, 0], ["Ba", "2b", 0, 0.3255, 0.5], ["Pd", "2a", 0, 0.6578, 0], ["F", "4c", 0.1453, 0.8067, 0.1966], ["F", "4c", 0.1595, 0.5135, 0.1958], ["F", "4c", 0.2049, 0.1458, 0.2369]], "relaxed_in": "r²SCAN", "starting_structure": "a calculated one from the Alexandria database"}, "values": {"sites": {"Na": {"Vzz_1e21_V_per_m2": 0.58, "asymmetry": 0.85, "Vzz_axis": "at 73° to its shortest bond (to F)", "isotope": "23Na", "quadrupole_coupling_size_MHz": 1.46, "highest_NQR_line_MHz": 0.817}, "Ba": {"Vzz_1e21_V_per_m2": -6.27, "asymmetry": 0.55, "isotope": "137Ba", "quadrupole_coupling_size_MHz": 35.8, "highest_NQR_line_MHz": 18.8}, "Pd": {"Vzz_1e21_V_per_m2": null}, "F1": {"Vzz_1e21_V_per_m2": 16.5, "asymmetry": 0.09}, "F2": {"Vzz_1e21_V_per_m2": 16.5, "asymmetry": 0.1}, "F3": {"Vzz_1e21_V_per_m2": 8.51, "asymmetry": 0.08}}}, "ground_state": {"method": "r²SCAN", "program": "dft", "energy_above_hull_meV_per_atom": 44, "magnetic_order": "ferromagnetic", "kind_of_order_is_decided_in_this_method": false}, "notes_on_the_results": {"notes": ["In 10²¹ V/m², Vzz comes out as −17.5 (asymmetry 0.00) at Pd. That isn't given as a value, since it's what is left of large parts that cancel, on which our codes have disagreed.", "Where the asymmetry is near 1, Vzz's sign and axis say little.", "The remaining notes are on the crystal's structure and ground state.", "The magnetic order is undecided, since the lowest states are too close to rank with confidence.", "The gap depends on the order: in r²SCAN and on the same k-points, another state, with opposed spins and no net moment, has a gap that is 0.08 eV wider.", "Without a U, the gap in r²SCAN of a compound with moments on an open d shell can be several times too narrow."]}, "run_times": {"this_property": ["r²SCAN single point with electric field gradients (9 atoms, 240 k-points, spin-polarised): 26 s on 16 vCPUs (Intel Xeon)."]}}